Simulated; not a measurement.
{"formula": "Ca6As2PBr3", "space_group": "C2/m", "property": "spin–orbit splittings at the band edges", "method": {"name": "r²SCAN with spin–orbit coupling", "program": "dft", "known_error": "In our tests on 11 semiconductors with no atom heavier than tellurium, r²SCAN's split-off energies were typically 5% under the measured ones (in Carrier and Wei, arXiv:cond-mat/0403409), while its gaps are usually too narrow, and its spin splittings have had only one test against measurement (Sakano et al., arXiv:1205.3005)."}, "notes": ["The bands, and so the gap, were made self-consistent with spin–orbit coupling, with no atom moved.", "The crystal has an inversion, which with time reversal keeps every level twofold, so no band's spins are split.", "Coordinates of k are in the reciprocal axes of the conventional cell.", "The remaining notes are on the crystal's structure and ground state.", "The gap in r²SCAN+rVV10 is typically 20 to 30% too narrow, by our tests."], "structure": {"cell": {"a": 7.383, "b": 12.788, "c": 7.391, "beta": 109.43}, "sites": [["Ca", "4i", 0.259, 0, 0.7918], ["Ca", "8j", 0.2336, 0.1641, 0.2085], ["As", "4g", 0, 0.3332, 0], ["P", "2a", 0, 0, 0], ["Br", "2d", 0, 0.5, 0.5], ["Br", "4h", 0, 0.1657, 0.5]], "relaxed_in": "r²SCAN+rVV10", "starting_structure": "a calculated one from the Alexandria database"}, "values": {"r²SCAN_gap_without_the_coupling_eV": 1.77, "r²SCAN_gap_with_the_coupling_eV": 1.71, "valence_top_at": "Γ", "conduction_bottom_at": "zone-boundary point k = (0.5, 0.5, −0.5)", "valence_spin_splitting_meV": 0, "valence_spin_splitting_coefficient_α_eV_Å": 0, "conduction_spin_splitting_meV": 0, "conduction_spin_splitting_coefficient_α_eV_Å": 0}, "ground_state": {"method": "r²SCAN+rVV10", "program": "dft", "energy_above_hull_meV_per_atom": 7, "magnetic_order": "none"}, "notes_on_the_results": {"notes": ["Without the coupling, neither edge is a threefold level that lies clear of the other bands, so no split-off energy is given."]}, "run_times": {"this_property": ["r²SCAN single point, 2 runs (12 atoms): 10 s (3×3×3 k-mesh) and 32 s (5×5×5 k-mesh) on 4 vCPUs (Intel Xeon).", "r²SCAN single point with band energies (12 atoms, 3×3×3 k-mesh, bands at 77 k-points): 6 s on 16 vCPUs (AMD EPYC).", "r²SCAN single point with band energies, 2 runs (12 atoms, 3×3×3 k-mesh): 12 s (bands at 18 k-points) and 13 s (bands at 17 k-points) on 4 vCPUs (Intel Xeon).", "r²SCAN+SOC single point with band energies (12 atoms, 3×3×3 k-mesh, with a search for the band edges over many further k-points): 28 s on 16 vCPUs (Intel Xeon).", "Together these used 14 vCPU-minutes."]}}